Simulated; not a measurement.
{"formula": "AgSe6Cl2", "space_group": "P-1", "property": "relaxed structure and formation energy", "method": {"name": "r²SCAN+rVV10", "program": "dft", "known_error": "On layered crystals in our tests, it missed measured formation enthalpies by 0.08 eV per atom and volumes by 1.9% on average. Its competing phases and elements may have used any of our builds. Put on one zero, their energies agreed within 0.13 meV per atom in nine of ten, but about one magnetic run in fifty ended in another state."}, "notes": ["The hull is built from a list of measured and predicted phases of these elements, in the same method. Most of those were relaxed by a learned potential and then loosely by DFT, which in a few left the potential's cell as it was.", "In our tests the cohesive energies of 22 transition metals missed by 0.4 eV per atom on average, and a compound carries its elements' errors in proportion.", "A label such as Se1 counts that element's sites, in the structure's order.", "The formation energy is relative to fcc Ag, trigonal Se and Cl₂ molecules.", "Our list of phases has no other structure of this formula, so none was compared.", "r²SCAN+rVV10 can give a metal moments that are too large, or that the real one lacks, and can choose the wrong order."], "caution": "Some of these results are doubtful; see the notes after them.", "structure": {"cell": {"a": 4.113, "b": 7.662, "c": 7.81, "alpha": 69.68, "beta": 92.03, "gamma": 82.01}, "sites": [["Ag", "1a", 0, 0, 0], ["Se", "2i", 0.0967, 0.5216, 0.7742], ["Se", "2i", 0.1557, 0.216, 0.48], ["Se", "2i", 0.1606, 0.7047, 0.3014], ["Cl", "2i", 0.4474, 0.8479, 0.8648]], "relaxed_in": "r²SCAN+rVV10", "before_relaxation": {"source": "a calculated one, made by putting other elements into a structure from the Materials Project or the Crystallography Open Database and relaxing it with the learned potential PET-OMat", "space_group": "P-1", "cell": {"a": 4.477, "b": 7.84, "c": 7.883, "alpha": 70.83, "beta": 85.95, "gamma": 83.15}, "sites": [["Ag", "1a", 0, 0, 0], ["Se", "2i", 0.0562, 0.5305, 0.7633], ["Se", "2i", 0.1525, 0.2258, 0.4782], ["Se", "2i", 0.1617, 0.7135, 0.2849], ["Cl", "2i", 0.413, 0.8721, 0.8392]]}}, "values": {"formation_energy_eV_per_atom": -0.197, "energy_above_hull_meV_per_atom": 29, "cohesive_energy_eV_per_atom": 2.64, "band_gap_eV": 0.0, "states_at_fermi_level_per_eV_per_atom": 0.1, "unenhanced_sommerfeld_coefficient_mJ_per_K2_per_mol_of_atoms": 0.24, "density_g_per_cm3": 4.76, "volume_Å3_per_atom": 25.29, "magnetic_order": "antiferromagnetic", "kind_of_order_is_decided_in_this_method": true, "net_moment_μB_per_formula_unit": 0.0, "dimensions_of_bonding": 2, "is_polar": false, "nearest_neighbours_Å": {"Se–Se": 2.36, "Ag–Cl": 2.5}, "neighbours": {"Ag": "4 Cl (2 at 2.50 and 2 at 3.01 Å) and 2 Se at 2.62 Å [AgCl₄Se₂ octahedron, uneven bonds, angles 84 to 96°]", "Se1": "2 Se at 2.36 and 2.38 Å (96° apart)", "Se2": "2 Se at 2.36 and 2.37 Å (95° apart)", "Se3": "2 Se at 2.37 and 2.38 Å (106° apart) and 1 Ag at 2.62 Å", "Cl": "2 Ag at 2.50 and 3.01 Å (96° apart)"}, "lowest_mixture_of_other_formulas": [{"formula": "Se", "share_of_atoms": 0.5}, {"formula": "Se3Cl2", "space_group": "P2_1/c", "share_of_atoms": 0.278, "formation_energy_eV_per_atom": -0.272, "structure_is_by_analogy": true}, {"formula": "AgCl", "space_group": "Fm-3m", "share_of_atoms": 0.222, "formation_energy_eV_per_atom": -0.673, "structure_is_from": "the Materials Project"}], "energy_above_that_mixture_meV_per_atom": 29}, "notes_on_the_results": {"notes": ["DFT reaches this structure both by itself and after a learned potential has taken the relaxation's first steps. No distortion of lower symmetry was looked for, except any that an order of spins or orbitals brings, so the crystal may be unstable against one.", "The states at the Fermi level are averaged over about 0.1 eV. Its bands overlap so little that this average may be what gives it most of them, so they and the Sommerfeld coefficient are only rough.", "Through its 2 Se and 4 Cl, Ag shares edges with 2 Ag.", "The strongest bonds, judged by their lengths, form layers, and the shortest contact between those is Se–Cl at 3.32 Å.", "Any gap is under 0.05 eV, as the valence and conduction bands touch or nearly do. They are at most 0.04 eV apart.", "Its bands, in r²SCAN+rVV10, touch or overlap only slightly, and that functional can close a real gap."]}, "run_times": {"relaxation_and_ground_state": ["r²SCAN+rVV10 single point, 2 runs (9 atoms, 36 k-points, spin-polarised): 13 s each on 4 vCPUs (AMD EPYC).", "r²SCAN+rVV10 single point, 21 runs (light settings): from 5 s (9 atoms, 200 k-points) to 36 s (18 atoms, 120 k-points, spin-polarised) on 16 vCPUs, summing to 5.6 min.", "r²SCAN+rVV10 relaxation, 6 runs (spin-polarised): from 12 s (9 atoms, 60 k-points, 9 steps) to 1.7 min (9 atoms, 180 k-points, 8 steps) on 16 vCPUs, summing to 4.6 min.", "r²SCAN+rVV10 single point with band energies, 3 runs (18 atoms, 216 k-points, spin-polarised): from 54 s (bands at 186 k-points) to 93 s (bands at 14 k-points) on 16 vCPUs, summing to 3.9 min.", "Together these used 3.8 vCPU-hours."]}}